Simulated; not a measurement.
{"formula": "ScFe2Pd9", "space_group": "P4/mmm", "property": "Bader charges", "method": {"name": "r²SCAN, with Bader's analysis of the density", "program": "our DFT code", "known_error": "In our tests on over 100 crystals, our DFT code's and VASP's mean charges of an element differed by 0.01 e in the median, and by about 0.3 e at most, in perchlorates, where our DFT code's match a calculation with all the electrons."}, "notes": ["Sites are numbered by element in the order of the structure's list, and are given only where an element's atoms differ by 0.05 e or more.", "A Bader charge is not an oxidation state: in a salt it's usually smaller, and in an alloy it also counts how the atoms share the space.", "Our own script averages the atoms' charges, and gives any maximum of the density on a bond between two like atoms of a non-metal or metalloid to those atoms.", "Electrons between the atoms, as in an electride, count as an atom's unless the density has a maximum there.", "The remaining notes are on the crystal's structure and ground state.", "r²SCAN puts the magnetic metals Cr, Fe and Co too low in energy beside many of their compounds, so one that has been made can seem unstable, most of all where that element is among its competing phases.", "r²SCAN can give a metal moments that are too large, or that the real one lacks, and can choose the wrong order."], "structure": {"cell": {"a": 3.9, "c": 11.694}, "sites": [["Sc", "1a", 0, 0, 0], ["Fe", "2g", 0, 0, 0.3365], ["Pd", "1c", 0.5, 0.5, 0], ["Pd", "2e", 0, 0.5, 0.5], ["Pd", "2h", 0.5, 0.5, 0.3369], ["Pd", "4i", 0, 0.5, 0.1747]], "relaxed_in": "r²SCAN", "starting_structure": "a calculated one from the Alexandria database"}, "values": {"mean_charges_e": {"Sc": 1.66, "Fe": 0.84, "Pd": -0.37}, "charges_of_unlike_sites_e": {"Pd1": -0.57, "Pd2": -0.29, "Pd3": -0.27, "Pd4": -0.42}, "mean_basin_volumes_Å3": {"Sc": 9.8, "Fe": 10.9, "Pd": 16.3}}, "ground_state": {"method": "r²SCAN", "program": "our DFT code", "energy_above_hull_meV_per_atom": 11, "magnetic_order": "ferromagnetic"}, "run_times": {"this_property": ["Our DFT code, r²SCAN single point with Bader charges (12 atoms, 648 k-points, spin-polarised): 39 s on 16 vCPUs (AMD EPYC)."]}}